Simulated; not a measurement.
{"formula": "Ag2Ga5Al5", "space_group": "C2/m", "property": "orbital make-up of the electronic states", "method": {"name": "r²SCAN, with Löwdin's projections of the states", "program": "our DFT code", "known_error": "In our tests on 61 crystals, our DFT code and VASP agreed within 0.05 eV on a centre and 1 point on a share nine times in ten, but another choice of orbitals often changes a share by 10 to 60% of itself, and typically moves a centre by 0.1 eV, or by 0.3 for an early metal's d and 0.7 for a metal's p."}, "notes": ["Our DFT code projects the states on free atoms' orbitals, made orthogonal by Löwdin's method, and our own script averages over energy, so counts and shares are approximate.", "A shell's centre is the mean energy of the middle 80% of its filled states, over all its element's atoms, and its marks are the means around their 10% and 90% points. Its count includes its share of the bonds, so a formally empty shell has one too.", "Energies are from the Fermi level, and states are counted down to −12 eV, or −17 for Ga 4s, Ga 4p and Al 3p. A shell may have gaps between its marks, so its centre is a mean and needn't be a level. Weight in a distant band can pull a mark far out, and the centre too.", "Densities of states are of both spins, and are converged to about 5%, except beside narrow peaks and in dips. Those at the Fermi level are averaged over about 0.1 eV, so beside a steep edge they take in its tail.", "The rest of the states lies in shells that aren't named, such as most elements' outer s, or in no orbital, as between the atoms. Most metals' empty p shells aren't projected on, so their neighbours' counts and shares take in part of that weight."], "structure": {"cell": {"a": 12.322, "b": 4.864, "c": 7.35, "beta": 106.18}, "sites": [["Ag", "4i", 0.3615, 0, 0.7101], ["Ga", "2a", 0, 0, 0], ["Ga", "4i", 0.1126, 0, 0.4919], ["Ga", "4i", 0.1918, 0, 0.8804], ["Al", "2d", 0, 0.5, 0.5], ["Al", "4i", 0.2691, 0, 0.3006], ["Al", "4i", 0.4173, 0, 0.0951]], "relaxed_in": "r²SCAN", "starting_structure": "a calculated one from the Alexandria database"}, "values": {"filled_shells": {"Ag 4d": {"electrons_per_atom": 9.7, "centre_eV": -5.91, "lower_mark_eV": -6.9, "upper_mark_eV": -4.5}, "Ga 4s": {"electrons_per_atom": 1.2, "centre_eV": -5.72, "lower_mark_eV": -10.0, "upper_mark_eV": -1.0}, "Ga 4p": {"electrons_per_atom": 2.0, "centre_eV": -4.1, "lower_mark_eV": -8.7, "upper_mark_eV": -0.8}, "Al 3p": {"electrons_per_atom": 2.0, "centre_eV": -4.5, "lower_mark_eV": -9.0, "upper_mark_eV": -0.9}}, "states_at_the_fermi_level_per_eV_per_atom": 0.35, "mean_states_per_eV_per_atom_in_ranges_from_the_fermi_level": {"−1.5 to 0 eV": 0.33, "−0.3 to 0 eV": 0.34, "0 to 0.3 eV": 0.37, "0 to 1.5 eV": 0.38}, "shares_at_the_fermi_level_percent": {"Ga 4p": 34, "Al 3p": 26, "Ga 4s": 14, "Ag 4d": 4, "the rest": 23}, "states_at_the_fermi_level_per_eV_per_atom_of_its_element": {"Ag 4d": 0.074, "Ga 4s": 0.11, "Ga 4p": 0.28, "Al 3p": 0.22}}, "ground_state": {"method": "r²SCAN", "program": "our DFT code", "energy_above_hull_meV_per_atom": 135, "magnetic_order": "none"}, "notes_on_the_results": {"notes": ["Within 1.5 eV of the Fermi level the density of states, per eV and atom and averaged over about 0.1 eV, is highest (0.40) at +1.25 eV. Within 1.5 eV of the Fermi level it is lowest (0.30) at −0.35 eV."]}, "run_times": {"this_property": ["Our DFT code, r²SCAN single point with density of states (12 atoms, 320 k-points, 2,250-point k-mesh for the density of states): 37 s on 16 vCPUs (AMD EPYC)."]}}